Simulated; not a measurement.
{"formula": "MgHfRh2Ga2", "space_group": "P-3m1", "property": "orbital make-up of the electronic states", "method": {"name": "r²SCAN, with Löwdin's projections of the states", "program": "our DFT code", "known_error": "In our tests on 61 crystals, our DFT code and VASP agreed within 0.05 eV on a centre and 1 point on a share nine times in ten, but another choice of orbitals often changes a share by 10 to 60% of itself, and typically moves a centre by 0.1 eV, or by 0.3 for an early metal's d and 0.7 for a metal's p."}, "notes": ["Our DFT code projects the states on free atoms' orbitals, made orthogonal by Löwdin's method, and our own script averages over energy, so counts and shares are approximate.", "A shell's centre is the mean energy of the middle 80% of its filled states, over all its element's atoms, and its marks are the means around their 10% and 90% points. Its count includes its share of the bonds, so a formally empty shell has one too.", "Energies are from the Fermi level, and states are counted down to −12 eV, or −17 for Hf 5d, Ga 4s and Ga 4p. A shell may have gaps between its marks, so its centre is a mean and needn't be a level. Weight in a distant band can pull a mark far out, and the centre too.", "Densities of states are of both spins, and are converged to about 5%, except beside narrow peaks and in dips. Those at the Fermi level are averaged over about 0.1 eV, so beside a steep edge they take in its tail.", "The rest of the states lies in shells that aren't named, such as most elements' outer s, or in no orbital, as between the atoms. Most metals' empty p shells aren't projected on, so their neighbours' counts and shares take in part of that weight.", "These states are calculated without spin–orbit coupling, which would split Hf 5d."], "structure": {"cell": {"a": 4.329, "c": 5.926}, "sites": [["Mg", "1a", 0, 0, 0], ["Hf", "1b", 0, 0, 0.5], ["Rh", "2d", "1/3", "2/3", 0.245], ["Ga", "2d", "1/3", "2/3", 0.7559]], "relaxed_in": "r²SCAN", "starting_structure": "a calculated one from the Alexandria database"}, "values": {"filled_shells": {"Hf 5d": {"electrons_per_atom": 3.0, "centre_eV": -2.76, "lower_mark_eV": -6.4, "upper_mark_eV": -0.5}, "Rh 4d": {"electrons_per_atom": 8.4, "centre_eV": -2.66, "lower_mark_eV": -4.4, "upper_mark_eV": -1.2}, "Ga 4s": {"electrons_per_atom": 1.2, "centre_eV": -7.15, "lower_mark_eV": -8.7, "upper_mark_eV": -2.8}, "Ga 4p": {"electrons_per_atom": 2.5, "centre_eV": -3.25, "lower_mark_eV": -5.9, "upper_mark_eV": -0.6}}, "states_at_the_fermi_level_per_eV_per_atom": 0.53, "mean_states_per_eV_per_atom_in_ranges_from_the_fermi_level": {"−1.5 to 0 eV": 0.56, "−0.3 to 0 eV": 0.48, "0 to 0.3 eV": 0.53, "0 to 1.5 eV": 0.45}, "shares_at_the_fermi_level_percent": {"Rh 4d": 36, "Ga 4p": 29, "Hf 5d": 23, "Ga 4s": 4, "the rest": 8}, "states_at_the_fermi_level_per_eV_per_atom_of_its_element": {"Hf 5d": 0.73, "Rh 4d": 0.57, "Ga 4s": 0.056, "Ga 4p": 0.46}}, "ground_state": {"method": "r²SCAN", "program": "our DFT code", "energy_above_hull_meV_per_atom": 101, "magnetic_order": "none"}, "notes_on_the_results": {"notes": ["Within 1.5 eV of the Fermi level the density of states, per eV and atom and averaged over about 0.1 eV, is highest (0.88) at the lower end of that range. Within 1.5 eV of the Fermi level it is lowest (0.34) at the upper end of that range."]}, "run_times": {"this_property": ["Our DFT code, r²SCAN single point with density of states (6 atoms, 600 k-points, 3,564-point k-mesh for the density of states): 18 s on 16 vCPUs (Intel Xeon)."]}}